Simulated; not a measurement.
{"formula": "Ga2TeS2", "space_group": "Cc", "property": "effective masses", "method": {"name": "r²SCAN+rVV10 without spin–orbit coupling or phonons, as the bare bands' conductivity masses, averaged over each edge's carriers at 300 K", "program": "The DFT code and BoltzTraP2 26.3.1", "known_error": "In our tests against HSE06 with spin–orbit coupling, r²SCAN's mean masses were 8% off for the electrons of 12 semiconductors and 13% off for the holes of nine, which were mostly too light."}, "notes": ["A carrier's mass is the harmonic mean over directions.", "The distance to the next band is the least at one k-point, among the states within 0.1 eV of the edge.", "Spin–orbit coupling on its heavy atoms can change the masses markedly.", "The remaining notes are on the crystal's structure and ground state.", "The gap in r²SCAN+rVV10 is typically 20 to 30% too narrow, by our tests."], "caution": "The crystal's structure or ground state is in some doubt; see the notes after the results.", "values": {"electron_mass_mₑ": 0.43, "electron_masses_by_direction_mₑ": {"at 14° from a": 0.3, "at 14° from the normal to the ab plane": 0.53, "along b": 0.55}, "electron_density_of_states_mass_mₑ": 0.59, "effective_density_of_conduction_states_at_300_K_per_cm3": 1.1e+19, "conduction_bottom_at": "Γ", "distance_to_the_next_conduction_band_eV": 0.0, "hole_mass_mₑ": 0.95, "hole_masses_by_direction_mₑ": {"at 7° from [10−1]": 0.42, "at 21° from [101]": 2.0, "along b": 3.3}, "hole_density_of_states_mass_mₑ": 1.5, "effective_density_of_valence_states_at_300_K_per_cm3": 4.5e+19, "valence_top_at": "Γ", "distance_to_the_next_valence_band_eV": 0.27}, "structure": {"cell": {"a": 11.48, "b": 6.941, "c": 7.448, "beta": 121.27}, "sites": [["Ga", "4a", 0, 0.0511, 0], ["Ga", "4a", 0.1688, 0.3859, 0.5122], ["Te", "4a", 0.0128, 0.4145, 0.1061], ["S", "4a", 0.2002, 0.095, 0.6541], ["S", "4a", 0.3659, 0.4336, 0.1321]], "relaxed_in": "r²SCAN+rVV10", "starting_structure": "a calculated one from the Open Quantum Materials Database"}, "ground_state": {"method": "r²SCAN+rVV10", "program": "dft", "energy_above_hull_meV_per_atom": 53, "magnetic_order": "none"}, "notes_on_the_results": {"notes": ["The remaining notes are on the crystal's structure and ground state.", "The crystal lies 53 meV per atom above another structure of this formula, one from the Materials Project in space group I4_1md."]}, "run_times": {"this_property": ["r²SCAN+rVV10 single point with band energies, 5 runs (10 atoms, 36 k-points): from 8 s (bands at 68 k-points) to 18 s (bands at 320 k-points) on 16 vCPUs (AMD EPYC), summing to 77 s.", "r²SCAN+rVV10 single point with band energies (10 atoms, 36 k-points, bands at 1 k-point): 8 s on 4 vCPUs (AMD EPYC).", "BoltzTraP2, band interpolation and Boltzmann transport (10 atoms, 5 bands, 588 irreducible k-points): 7 s on 4 vCPUs (AMD EPYC).", "Together these used 22 vCPU-minutes."]}}